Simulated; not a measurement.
{"series": "A free film of HfO2 with faces that come from the fluorite cube's {111}, 5 layers of cations thick, at -1.5% biaxial strain, bare", "what_changes": "the phase and its face", "about": "These values are gathered from the members' own records, and the series may have further members that aren't given here. A pair of members is compared in the methods that have both. The methods disagree on it if two put it in opposite orders, each by more than any stated margin, and it's otherwise too close to tell if one is within that margin. Signs are counted likewise. A percentage is null where the mean size is within the margin. Agreement between methods doesn't show that they're right.", "quantities": [{"quantity": "the mean surface energy of its two faces, in J/m²", "methods_and_checks": ["Single points, in VASP unless another code is named, on r²SCAN+rVV10 structures that the learned potential PET-MAD searched, at 0 K with static nuclei. One-shot HSE06 is HSE06's energy and levels on r²SCAN+rVV10's orbitals, without self-consistency. r²SCAN+rVV10's bare surface energies, as means over Wulff shapes, against 17 measured on oxides, nearly all by calorimetry on powders: 28% off on average (our mark is 25%), and 7 are too large in size; the changes between them are 79% off (mark 50%), and 37 of 49 go the right way. This missed our marks. The measurements disagree too: monoclinic ZrO2 has 3.45 J/m² by its heat of solution (Radha et al., 2009), and 1.93 by that of adsorbing water (Drazin and Castro, 2015). r²SCAN+rVV10's shifts of the outer atoms, against 18 from diffraction on TiO2, Al2O3, MgO and ZnO: 64% off on average (our mark is 40%), and 12 are too large in size; 16 of 18 have the right sign. This missed our marks. A search with twice the effort, from another seed, found a lower form, by over 0.02 J/m², in 0 of 40 bare films that keep their phase. The largest gain was 0.00 J/m², or 0% of their mean surface energy. The records give the forms so found, but a film with no such start may have missed as much."], "members": [{"member": "antipolar orthorhombic (Pbca), (211)", "r²SCAN+rVV10": 1.561, "r²SCAN": 1.29, "PBEsol": 1.215, "LDA": 1.477, "one-shot HSE06": 1.149}, {"member": "cubic (Fm-3m), (111)", "note": "It keeps its phase only while its symmetry is held.", "r²SCAN+rVV10": 1.195, "r²SCAN": 0.934, "PBEsol": 0.898, "LDA": 1.16, "one-shot HSE06": 0.827}, {"member": "cubic P-43m (the rhombohedral R3m phase before any strain), (111)", "note": "It keeps its phase only while its symmetry is held.", "r²SCAN+rVV10": 1.349, "r²SCAN": 1.101, "PBEsol": 1.044, "LDA": 1.285, "one-shot HSE06": 0.987}, {"member": "monoclinic (P2₁/c), (-111)", "r²SCAN+rVV10": 1.454, "r²SCAN": 1.202, "PBEsol": 1.12, "LDA": 1.344, "one-shot HSE06": 1.062}, {"member": "monoclinic (P2₁/c), (111)", "r²SCAN+rVV10": 1.677, "r²SCAN": 1.423, "PBEsol": 1.341, "LDA": 1.592, "one-shot HSE06": 1.281}, {"member": "non-polar orthorhombic (Pbcn), (111)", "note": "A film that we count as having left this phase is 0.39 J/m² lower in r²SCAN+rVV10. Any faces with which it leaves its phase are passed over, so its faces needn't be those that it has at other thicknesses.", "r²SCAN+rVV10": 1.801, "r²SCAN": 1.607, "PBEsol": 1.431, "LDA": 1.623, "one-shot HSE06": 1.539}, {"member": "polar orthorhombic (Pca2₁), (111)", "note": "Its faces have over 11 μC/cm² of uncancelled charge."}, {"member": "polar orthorhombic (Pmn2₁), (011)", "note": "It has left its phase, as it was cut."}, {"member": "polar orthorhombic (Pmn2₁), (110)", "r²SCAN+rVV10": 1.562, "r²SCAN": 1.312, "PBEsol": 1.239, "LDA": 1.485, "one-shot HSE06": 1.195}, {"member": "rhombohedral (R3), (111)", "note": "It has left its phase, as it was cut, and its middle fits the tetragonal (P4₂/nmc) crystal."}, {"member": "tetragonal (P4₂/nmc), (101)", "r²SCAN+rVV10": 1.439, "r²SCAN": 1.208, "PBEsol": 1.127, "LDA": 1.333, "one-shot HSE06": 1.092}], "agreement": {"margin": 0.02, "all methods": {"on_each_member's_sign": {"agree": 8, "disagree": 0}, "on_each_pair's_order": {"agree": 26, "disagree": 0, "too_close_to_tell": 2}}, "r²SCAN against r²SCAN+rVV10": {"on_each_member's_sign": {"agree": 8, "disagree": 0}, "on_each_pair's_order": {"agree": 26, "disagree": 0, "too_close_to_tell": 2}, "mean_difference": -0.245, "mean_absolute_difference_as_percent_of_the_mean_size": 16.3, "mean_absolute_difference_in_changes_between_members_as_percent_of_their_mean_size": 11.2}, "PBEsol against r²SCAN+rVV10": {"on_each_member's_sign": {"agree": 8, "disagree": 0}, "on_each_pair's_order": {"agree": 26, "disagree": 0, "too_close_to_tell": 2}, "mean_difference": -0.328, "mean_absolute_difference_as_percent_of_the_mean_size": 21.8, "mean_absolute_difference_in_changes_between_members_as_percent_of_their_mean_size": 12.6}, "LDA against r²SCAN+rVV10": {"on_each_member's_sign": {"agree": 8, "disagree": 0}, "on_each_pair's_order": {"agree": 26, "disagree": 0, "too_close_to_tell": 2}, "mean_difference": -0.0924, "mean_absolute_difference_as_percent_of_the_mean_size": 6.1, "mean_absolute_difference_in_changes_between_members_as_percent_of_their_mean_size": 20.7}, "one-shot HSE06 against r²SCAN+rVV10": {"on_each_member's_sign": {"agree": 8, "disagree": 0}, "on_each_pair's_order": {"agree": 26, "disagree": 0, "too_close_to_tell": 2}, "mean_difference": -0.363, "mean_absolute_difference_as_percent_of_the_mean_size": 24.1, "mean_absolute_difference_in_changes_between_members_as_percent_of_their_mean_size": 21.8}}}, {"quantity": "the film's energy over the compound's usual crystal, in meV per cation", "methods_and_checks": ["Single points, in VASP unless another code is named, on r²SCAN+rVV10 structures that the learned potential PET-MAD searched, at 0 K with static nuclei. One-shot HSE06 is HSE06's energy and levels on r²SCAN+rVV10's orbitals, without self-consistency. r²SCAN+rVV10's bare surface energies, as means over Wulff shapes, against 17 measured on oxides, nearly all by calorimetry on powders: 28% off on average (our mark is 25%), and 7 are too large in size; the changes between them are 79% off (mark 50%), and 37 of 49 go the right way. This missed our marks. The measurements disagree too: monoclinic ZrO2 has 3.45 J/m² by its heat of solution (Radha et al., 2009), and 1.93 by that of adsorbing water (Drazin and Castro, 2015). r²SCAN+rVV10's shifts of the outer atoms, against 18 from diffraction on TiO2, Al2O3, MgO and ZnO: 64% off on average (our mark is 40%), and 12 are too large in size; 16 of 18 have the right sign. This missed our marks. A search with twice the effort, from another seed, found a lower form, by over 0.02 J/m², in 0 of 40 bare films that keep their phase. The largest gain was 0.00 J/m², or 0% of their mean surface energy. The records give the forms so found, but a film with no such start may have missed as much."], "members": [{"member": "antipolar orthorhombic (Pbca), (211)", "r²SCAN+rVV10": 468.5, "r²SCAN": 421.4, "PBEsol": 392.6, "LDA": 430.0, "one-shot HSE06": 392.4}, {"member": "cubic (Fm-3m), (111)", "note": "It keeps its phase only while its symmetry is held.", "r²SCAN+rVV10": 537.2, "r²SCAN": 501.8, "PBEsol": 457.2, "LDA": 475.2, "one-shot HSE06": 474.4}, {"member": "cubic P-43m (the rhombohedral R3m phase before any strain), (111)", "note": "It keeps its phase only while its symmetry is held.", "r²SCAN+rVV10": 527.1, "r²SCAN": 487.8, "PBEsol": 448.1, "LDA": 473.6, "one-shot HSE06": 462.2}, {"member": "monoclinic (P2₁/c), (-111)", "r²SCAN+rVV10": 406.5, "r²SCAN": 348.0, "PBEsol": 317.9, "LDA": 354.9, "one-shot HSE06": 308.3}, {"member": "monoclinic (P2₁/c), (111)", "r²SCAN+rVV10": 511.1, "r²SCAN": 443.7, "PBEsol": 414.5, "LDA": 471.1, "one-shot HSE06": 400.5}, {"member": "non-polar orthorhombic (Pbcn), (111)", "note": "A film that we count as having left this phase is 0.39 J/m² lower in r²SCAN+rVV10. Any faces with which it leaves its phase are passed over, so its faces needn't be those that it has at other thicknesses.", "r²SCAN+rVV10": 662.2, "r²SCAN": 584.5, "PBEsol": 567.1, "LDA": 657.6, "one-shot HSE06": 536.1}, {"member": "polar orthorhombic (Pca2₁), (111)", "note": "Its faces have over 11 μC/cm² of uncancelled charge.", "r²SCAN+rVV10": 530.4, "r²SCAN": 479.6, "PBEsol": 451.2, "LDA": 491.7, "one-shot HSE06": 446.4}, {"member": "polar orthorhombic (Pmn2₁), (011)", "note": "It has left its phase, as it was cut.", "r²SCAN+rVV10": 438.5, "r²SCAN": 378.8, "PBEsol": 353.0, "LDA": 394.4, "one-shot HSE06": 336.8}, {"member": "polar orthorhombic (Pmn2₁), (110)", "r²SCAN+rVV10": 568.0, "r²SCAN": 516.6, "PBEsol": 481.8, "LDA": 522.4, "one-shot HSE06": 489.4}, {"member": "rhombohedral (R3), (111)", "note": "It has left its phase, as it was cut, and its middle fits the tetragonal (P4₂/nmc) crystal.", "r²SCAN+rVV10": 517.0, "r²SCAN": 477.4, "PBEsol": 439.4, "LDA": 464.2, "one-shot HSE06": 451.7}, {"member": "tetragonal (P4₂/nmc), (101)", "r²SCAN+rVV10": 526.4, "r²SCAN": 484.7, "PBEsol": 447.9, "LDA": 477.8, "one-shot HSE06": 458.8}], "agreement": {"margin": 3.0, "all methods": {"on_each_member's_sign": {"agree": 11, "disagree": 0}, "on_each_pair's_order": {"agree": 46, "disagree": 6, "too_close_to_tell": 3}}, "r²SCAN against r²SCAN+rVV10": {"on_each_member's_sign": {"agree": 11, "disagree": 0}, "on_each_pair's_order": {"agree": 51, "disagree": 2, "too_close_to_tell": 2}, "mean_difference": -51.7, "mean_absolute_difference_as_percent_of_the_mean_size": 10.0, "mean_absolute_difference_in_changes_between_members_as_percent_of_their_mean_size": 20.6}, "PBEsol against r²SCAN+rVV10": {"on_each_member's_sign": {"agree": 11, "disagree": 0}, "on_each_pair's_order": {"agree": 54, "disagree": 0, "too_close_to_tell": 1}, "mean_difference": -83.8, "mean_absolute_difference_as_percent_of_the_mean_size": 16.2, "mean_absolute_difference_in_changes_between_members_as_percent_of_their_mean_size": 10.9}, "LDA against r²SCAN+rVV10": {"on_each_member's_sign": {"agree": 11, "disagree": 0}, "on_each_pair's_order": {"agree": 49, "disagree": 2, "too_close_to_tell": 4}, "mean_difference": -43.6, "mean_absolute_difference_as_percent_of_the_mean_size": 8.4, "mean_absolute_difference_in_changes_between_members_as_percent_of_their_mean_size": 20.3}, "one-shot HSE06 against r²SCAN+rVV10": {"on_each_member's_sign": {"agree": 11, "disagree": 0}, "on_each_pair's_order": {"agree": 51, "disagree": 3, "too_close_to_tell": 1}, "mean_difference": -85.1, "mean_absolute_difference_as_percent_of_the_mean_size": 16.4, "mean_absolute_difference_in_changes_between_members_as_percent_of_their_mean_size": 33.0}}}, {"quantity": "the film's gap, in eV", "methods_and_checks": ["Single points, in VASP unless another code is named, on r²SCAN+rVV10 structures that the learned potential PET-MAD searched, at 0 K with static nuclei. One-shot HSE06 is HSE06's energy and levels on r²SCAN+rVV10's orbitals, without self-consistency. The crystals' ionisation energies in HSE06, one-shot or self-consistent, against 9 from photoemission on oxides and GaN: 7% off on average (our mark is 10%), and 3 are too large in size; the changes between them are 71% off (mark 50%), and 24 of 27 go the right way. This missed our marks. A search with twice the effort, from another seed, found a lower form, by over 0.02 J/m², in 0 of 40 bare films that keep their phase. The largest gain was 0.00 J/m², or 0% of their mean surface energy. The records give the forms so found, but a film with no such start may have missed as much. One-shot gaps are wider than self-consistent ones by 10% in TiO2, 32% in CeO2, and within 5% of them in our other compounds that had both."], "members": [{"member": "antipolar orthorhombic (Pbca), (211)", "r²SCAN+rVV10": 4.34, "one-shot HSE06": 5.56}, {"member": "cubic (Fm-3m), (111)", "note": "It keeps its phase only while its symmetry is held.", "r²SCAN+rVV10": 4.54, "one-shot HSE06": 5.71}, {"member": "cubic P-43m (the rhombohedral R3m phase before any strain), (111)", "note": "It keeps its phase only while its symmetry is held.", "r²SCAN+rVV10": 4.54, "one-shot HSE06": 5.78}, {"member": "monoclinic (P2₁/c), (-111)", "r²SCAN+rVV10": 4.2, "one-shot HSE06": 5.42}, {"member": "monoclinic (P2₁/c), (111)", "r²SCAN+rVV10": 4.58, "one-shot HSE06": 5.79}, {"member": "non-polar orthorhombic (Pbcn), (111)", "note": "A film that we count as having left this phase is 0.39 J/m² lower in r²SCAN+rVV10. Any faces with which it leaves its phase are passed over, so its faces needn't be those that it has at other thicknesses.", "r²SCAN+rVV10": 4.62, "one-shot HSE06": 5.77}, {"member": "polar orthorhombic (Pca2₁), (111)", "note": "Its faces have over 11 μC/cm² of uncancelled charge.", "r²SCAN+rVV10": 2.84, "one-shot HSE06": 4.02}, {"member": "polar orthorhombic (Pmn2₁), (011)", "note": "It has left its phase, as it was cut.", "r²SCAN+rVV10": 4.45, "one-shot HSE06": 5.69}, {"member": "polar orthorhombic (Pmn2₁), (110)", "r²SCAN+rVV10": 4.17, "one-shot HSE06": 5.4}, {"member": "rhombohedral (R3), (111)", "note": "It has left its phase, as it was cut, and its middle fits the tetragonal (P4₂/nmc) crystal.", "r²SCAN+rVV10": 4.81, "one-shot HSE06": 6.03}, {"member": "tetragonal (P4₂/nmc), (101)", "r²SCAN+rVV10": 4.8, "one-shot HSE06": 6.01}], "agreement": {"margin": 0.05, "one-shot HSE06 against r²SCAN+rVV10": {"on_each_member's_sign": {"agree": 11, "disagree": 0}, "on_each_pair's_order": {"agree": 47, "disagree": 0, "too_close_to_tell": 8}, "mean_difference": 1.21, "mean_absolute_difference_as_percent_of_the_mean_size": 27.8, "mean_absolute_difference_in_changes_between_members_as_percent_of_their_mean_size": 6.4}}}, {"quantity": "the crystal's ionisation energy through the film's faces, as their mean, in eV", "methods_and_checks": ["Single points, in VASP unless another code is named, on r²SCAN+rVV10 structures that the learned potential PET-MAD searched, at 0 K with static nuclei. One-shot HSE06 is HSE06's energy and levels on r²SCAN+rVV10's orbitals, without self-consistency. The crystals' ionisation energies in HSE06, one-shot or self-consistent, against 9 from photoemission on oxides and GaN: 7% off on average (our mark is 10%), and 3 are too large in size; the changes between them are 71% off (mark 50%), and 24 of 27 go the right way. This missed our marks. A search with twice the effort, from another seed, found a lower form, by over 0.02 J/m², in 0 of 40 bare films that keep their phase. The largest gain was 0.00 J/m², or 0% of their mean surface energy. The records give the forms so found, but a film with no such start may have missed as much. One-shot gaps are wider than self-consistent ones by 10% in TiO2, 32% in CeO2, and within 5% of them in our other compounds that had both."], "members": [{"member": "antipolar orthorhombic (Pbca), (211)", "r²SCAN+rVV10": 7.75, "one-shot HSE06": 8.51}, {"member": "cubic (Fm-3m), (111)", "note": "It keeps its phase only while its symmetry is held.", "r²SCAN+rVV10": 7.33, "one-shot HSE06": 8.03}, {"member": "cubic P-43m (the rhombohedral R3m phase before any strain), (111)", "note": "It keeps its phase only while its symmetry is held.", "r²SCAN+rVV10": 7.8, "one-shot HSE06": 8.5}, {"member": "monoclinic (P2₁/c), (-111)", "r²SCAN+rVV10": 7.44, "one-shot HSE06": 8.18}, {"member": "monoclinic (P2₁/c), (111)", "r²SCAN+rVV10": 7.54, "one-shot HSE06": 8.28}, {"member": "non-polar orthorhombic (Pbcn), (111)", "note": "A film that we count as having left this phase is 0.39 J/m² lower in r²SCAN+rVV10. Any faces with which it leaves its phase are passed over, so its faces needn't be those that it has at other thicknesses.", "r²SCAN+rVV10": 7.63, "one-shot HSE06": 8.36}, {"member": "polar orthorhombic (Pca2₁), (111)", "note": "Its faces have over 11 μC/cm² of uncancelled charge."}, {"member": "polar orthorhombic (Pmn2₁), (011)", "note": "It has left its phase, as it was cut."}, {"member": "polar orthorhombic (Pmn2₁), (110)", "r²SCAN+rVV10": 7.32, "one-shot HSE06": 8.07}, {"member": "rhombohedral (R3), (111)", "note": "It has left its phase, as it was cut, and its middle fits the tetragonal (P4₂/nmc) crystal."}, {"member": "tetragonal (P4₂/nmc), (101)", "r²SCAN+rVV10": 7.76, "one-shot HSE06": 8.46}], "agreement": {"margin": 0.05, "one-shot HSE06 against r²SCAN+rVV10": {"on_each_member's_sign": {"agree": 8, "disagree": 0}, "on_each_pair's_order": {"agree": 24, "disagree": 0, "too_close_to_tell": 4}, "mean_difference": 0.727, "mean_absolute_difference_as_percent_of_the_mean_size": 9.6, "mean_absolute_difference_in_changes_between_members_as_percent_of_their_mean_size": 12.3}}}, {"quantity": "the mean surface stress, in N/m", "methods_and_checks": ["Single points, in VASP unless another code is named, on r²SCAN+rVV10 structures that the learned potential PET-MAD searched, at 0 K with static nuclei. One-shot HSE06 is HSE06's energy and levels on r²SCAN+rVV10's orbitals, without self-consistency. It hasn't been checked against measurements. A search with twice the effort, from another seed, found a lower form, by over 0.02 J/m², in 0 of 40 bare films that keep their phase. The largest gain was 0.00 J/m², or 0% of their mean surface energy. The records give the forms so found, but a film with no such start may have missed as much."], "members": [{"member": "antipolar orthorhombic (Pbca), (211)", "r²SCAN+rVV10": 4.47}, {"member": "cubic (Fm-3m), (111)", "note": "It keeps its phase only while its symmetry is held.", "r²SCAN+rVV10": 6.3}, {"member": "cubic P-43m (the rhombohedral R3m phase before any strain), (111)", "note": "It keeps its phase only while its symmetry is held.", "r²SCAN+rVV10": 5.78}, {"member": "monoclinic (P2₁/c), (-111)", "r²SCAN+rVV10": 3.15}, {"member": "monoclinic (P2₁/c), (111)", "r²SCAN+rVV10": 3.44}, {"member": "non-polar orthorhombic (Pbcn), (111)", "note": "A film that we count as having left this phase is 0.39 J/m² lower in r²SCAN+rVV10. Any faces with which it leaves its phase are passed over, so its faces needn't be those that it has at other thicknesses.", "r²SCAN+rVV10": 7.19}, {"member": "polar orthorhombic (Pca2₁), (111)", "note": "Its faces have over 11 μC/cm² of uncancelled charge."}, {"member": "polar orthorhombic (Pmn2₁), (011)", "note": "It has left its phase, as it was cut."}, {"member": "polar orthorhombic (Pmn2₁), (110)", "r²SCAN+rVV10": 4.97}, {"member": "rhombohedral (R3), (111)", "note": "It has left its phase, as it was cut, and its middle fits the tetragonal (P4₂/nmc) crystal."}, {"member": "tetragonal (P4₂/nmc), (101)", "r²SCAN+rVV10": 4.84}]}, {"quantity": "the vacuum's level beside the polarisation's negative face, over that beside its positive one, in eV", "methods_and_checks": ["Single points, in VASP unless another code is named, on r²SCAN+rVV10 structures that the learned potential PET-MAD searched, at 0 K with static nuclei. One-shot HSE06 is HSE06's energy and levels on r²SCAN+rVV10's orbitals, without self-consistency. It hasn't been checked against measurements. A search with twice the effort, from another seed, found a lower form, by over 0.02 J/m², in 0 of 40 bare films that keep their phase. The largest gain was 0.00 J/m², or 0% of their mean surface energy. The records give the forms so found, but a film with no such start may have missed as much."], "members": [{"member": "cubic P-43m (the rhombohedral R3m phase before any strain), (111)", "note": "It keeps its phase only while its symmetry is held.", "r²SCAN+rVV10": 0.08, "r²SCAN": 0.08, "PBEsol": 0.07, "LDA": 0.07}, {"member": "polar orthorhombic (Pca2₁), (111)", "note": "Its faces have over 11 μC/cm² of uncancelled charge.", "r²SCAN+rVV10": 2.45, "r²SCAN": 2.46, "PBEsol": 2.22, "LDA": 2.22}, {"member": "polar orthorhombic (Pmn2₁), (011)", "note": "It has left its phase, as it was cut.", "r²SCAN+rVV10": 0.0, "r²SCAN": 0.0, "PBEsol": 0.0, "LDA": 0.0}, {"member": "rhombohedral (R3), (111)", "note": "It has left its phase, as it was cut, and its middle fits the tetragonal (P4₂/nmc) crystal.", "r²SCAN+rVV10": 0.0, "r²SCAN": 0.0, "PBEsol": 0.0, "LDA": 0.0}], "agreement": {"margin": 0.05, "all methods": {"on_each_member's_sign": {"agree": 2, "disagree": 0, "too_close_to_tell": 2}, "on_each_pair's_order": {"agree": 5, "disagree": 0, "too_close_to_tell": 1}}, "r²SCAN against r²SCAN+rVV10": {"on_each_member's_sign": {"agree": 2, "disagree": 0, "too_close_to_tell": 2}, "on_each_pair's_order": {"agree": 5, "disagree": 0, "too_close_to_tell": 1}, "mean_difference": 0.0025, "mean_absolute_difference_as_percent_of_the_mean_size": 0.4, "mean_absolute_difference_in_changes_between_members_as_percent_of_their_mean_size": 0.4}, "PBEsol against r²SCAN+rVV10": {"on_each_member's_sign": {"agree": 2, "disagree": 0, "too_close_to_tell": 2}, "on_each_pair's_order": {"agree": 5, "disagree": 0, "too_close_to_tell": 1}, "mean_difference": -0.06, "mean_absolute_difference_as_percent_of_the_mean_size": 9.5, "mean_absolute_difference_in_changes_between_members_as_percent_of_their_mean_size": 9.4}, "LDA against r²SCAN+rVV10": {"on_each_member's_sign": {"agree": 2, "disagree": 0, "too_close_to_tell": 2}, "on_each_pair's_order": {"agree": 5, "disagree": 0, "too_close_to_tell": 1}, "mean_difference": -0.06, "mean_absolute_difference_as_percent_of_the_mean_size": 9.5, "mean_absolute_difference_in_changes_between_members_as_percent_of_their_mean_size": 9.4}}}, {"quantity": "the polar shift in the film's middle, as a percentage of the crystal's", "methods_and_checks": ["Single points, in VASP unless another code is named, on r²SCAN+rVV10 structures that the learned potential PET-MAD searched, at 0 K with static nuclei. One-shot HSE06 is HSE06's energy and levels on r²SCAN+rVV10's orbitals, without self-consistency. It hasn't been checked against measurements. A search with twice the effort, from another seed, found a lower form, by over 0.02 J/m², in 0 of 40 bare films that keep their phase. The largest gain was 0.00 J/m², or 0% of their mean surface energy. The records give the forms so found, but a film with no such start may have missed as much."], "members": [{"member": "polar orthorhombic (Pca2₁), (111)", "note": "Its faces have over 11 μC/cm² of uncancelled charge.", "r²SCAN+rVV10": 72.0}, {"member": "polar orthorhombic (Pmn2₁), (011)", "note": "It has left its phase, as it was cut."}, {"member": "polar orthorhombic (Pmn2₁), (110)", "r²SCAN+rVV10": 102.0}, {"member": "rhombohedral (R3), (111)", "note": "It has left its phase, as it was cut, and its middle fits the tetragonal (P4₂/nmc) crystal."}]}]}